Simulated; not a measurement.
{"formula": "MoAlB", "space_group": "Cmcm", "property": "core-level shift in X-ray photoemission", "of": {"line": "Mo 3d", "reference": "molybdenum, in space group 229"}, "method": {"name": "r²SCAN without spin–orbit coupling, with a core electron lifted to the Fermi level on one atom in a supercell of 54 atoms, and the valence electrons relaxed (ΔSCF). Our own script subtracts the reference crystal's result", "program": "VASP 6.6.1", "known_error": "In our tests on 43 lines of metals it missed the measured shifts by 0.3 eV on average, and Pd's and Pt's in intermetallics were about 0.6 too high."}, "notes": ["A positive shift is a higher binding energy than the reference's. The initial-state part is from the level's depth in the ground state, and the screening part is positive where the hole is screened less well than in the reference. Satellites, vibrations and surfaces are left out.", "The level's depth is from the crystal's own cell, and the screening part from two runs of the supercell with the same settings, with the hole and without. There the hole's atom is a species of its own, and the others may have softer PAW files.", "The reference was calculated at its measured structure."], "structure": {"cell": {"a": 3.203, "b": 13.976, "c": 3.098}, "sites": [["Mo", "4c", 0, 0.0893, 0.25], ["Al", "4c", 0, 0.3014, 0.25], ["B", "4c", 0, 0.4664, 0.25]], "relaxed_in": "r²SCAN", "starting_structure": "a measured one from the Crystallography Open Database"}, "values": {"binding_energy_from_the_fermi_level_eV": 227.84, "binding_energy_shift_eV": -0.06, "initial_state_part_eV": -0.04, "screening_part_eV": -0.02, "counted_from": "the Fermi level", "reference_counted_from": "the Fermi level"}, "ground_state": {"method": "r²SCAN", "program": "our DFT code", "energy_above_hull_meV_per_atom": 0, "magnetic_order": "none"}, "run_times": {"this_property": ["VASP, r²SCAN ground state with its core levels, 2 runs: 26 s (1 atom, 24×24×24 k-mesh) and 37 s (6 atoms, 1,200 k-points) on 16 vCPUs.", "VASP, r²SCAN ΔSCF core-level binding energy from a ground state and a core-hole run, 2 runs: 4.3 min (27 atoms, 4×4×4 k-mesh) and 6.2 min (54 atoms, 48 k-points) on 16 vCPUs.", "Together these used 3.1 vCPU-hours.", "Its runs, timed or not, include those on its reference."]}}